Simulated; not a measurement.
{"formula": "AgBO2", "space_group": "Cc", "property": "Raman spectrum", "method": {"name": "harmonic modes at Γ, from force constants, Born charges and Raman tensors by perturbation theory in r²SCAN, with Placzek's formula for a powder's areas at 532 nm and 300 K, off resonance", "program": "The DFT code, with our own scripts for the modes, their symmetries and their areas", "known_error": "In our tests on 40 insulators, half of 110 measured Raman lines were met within 1.4%, and nine in ten within 7%; the line of largest area was the one that is measured strongest in 8 of 10 crystals (whose spectra we took from memory), and no efficiency was set against a measured one."}, "notes": ["Strongest means of largest area. Widths aren't calculated, and a narrow line may stand taller.", "Only a few kinds of bond are examined in naming a mode's motion, so it may also stretch others.", "Stability away from Γ wasn't calculated.", "The remaining notes are on the crystal's structure and ground state.", "r²SCAN puts Cu's and Ag's filled d levels too high, so such a compound's gap is typically 0.8 to 1.5 eV too narrow, and can close."], "caution": "Some of these results are doubtful; see the notes after them.", "structure": {"cell": {"a": 4.263, "b": 12.31, "c": 4.413, "beta": 99.51}, "sites": [["Ag", "4a", 0, 0.2405, 0], ["B", "4a", 0.1445, 0.0493, 0.6115], ["O", "4a", 0.0832, 0.0366, 0.2938], ["O", "4a", 0.2612, 0.1445, 0.7315]], "relaxed_in": "r²SCAN", "starting_structure": "a calculated one from the Open Quantum Materials Database"}, "values": {"lines_allowed_by_symmetry": 21, "strongest_line_cm-1": 52, "strongest_line_percent_of_area": 42, "strongest_line_efficiency_1e-9_per_cm_per_sr": 120, "total_efficiency_1e-9_per_cm_per_sr": 270, "lines": [{"frequency_cm-1": 52, "symmetry": "A′", "area_percent_of_strongest": 100, "kinetic_energy_and_motion": "Ag 81%"}, {"frequency_cm-1": 76, "symmetry": "A″", "area_percent_of_strongest": 6, "kinetic_energy_and_motion": "Ag 82%"}, {"frequency_cm-1": 81, "symmetry": "A′", "area_percent_of_strongest": 4, "kinetic_energy_and_motion": "O 54%, Ag 27%, B 19%"}, {"frequency_cm-1": 119, "symmetry": "A″", "area_percent_of_strongest": 12, "kinetic_energy_and_motion": "O 90%"}, {"frequency_cm-1": 135, "symmetry": "A′", "area_percent_of_strongest": 7, "kinetic_energy_and_motion": "O 65%, Ag 26%"}, {"frequency_cm-1": 145, "symmetry": "A″", "area_percent_of_strongest": 2, "kinetic_energy_and_motion": "Ag 99%"}, {"frequency_cm-1": 227, "symmetry": "A″", "area_percent_of_strongest": 3, "kinetic_energy_and_motion": "O 95%"}, {"frequency_cm-1": 262, "symmetry": "A′", "area_percent_of_strongest": 36, "kinetic_energy_and_motion": "O 84%"}, {"frequency_cm-1": 308, "symmetry": "A″", "area_percent_of_strongest": 1, "kinetic_energy_and_motion": "O 49%, Ag 40%"}, {"frequency_cm-1": 433, "symmetry": "A′", "area_percent_of_strongest": 5, "kinetic_energy_and_motion": "O 77%"}, {"frequency_cm-1": 447, "symmetry": "A″", "area_percent_of_strongest": "<1", "kinetic_energy_and_motion": "O 92%"}, {"frequency_cm-1": 619, "symmetry": "A′", "area_percent_of_strongest": 12, "kinetic_energy_and_motion": "O 65%, B 34%"}, {"frequency_cm-1": 634, "symmetry": "A″", "area_percent_of_strongest": 2, "kinetic_energy_and_motion": "B 63%, O 36%"}, {"frequency_cm-1": 682, "symmetry": "A′", "area_percent_of_strongest": 3, "kinetic_energy_and_motion": "O 50%, B 49%"}, {"frequency_cm-1": 716, "symmetry": "A″", "area_percent_of_strongest": 3, "kinetic_energy_and_motion": "O 64%, B 35%"}, {"frequency_cm-1": 743, "symmetry": "A′", "area_percent_of_strongest": 3, "kinetic_energy_and_motion": "O 73%, B 27%"}, {"frequency_cm-1": 1083, "symmetry": "A″", "area_percent_of_strongest": "<1", "kinetic_energy_and_motion": "O 96%; stretches B–O"}, {"frequency_cm-1": 1199, "symmetry": "A′", "area_percent_of_strongest": 3, "kinetic_energy_and_motion": "B 53%, O 47%; stretches B–O"}, {"frequency_cm-1": 1235, "symmetry": "A″", "area_percent_of_strongest": 5, "kinetic_energy_and_motion": "B 91%; stretches B–O"}, {"frequency_cm-1": 1326, "symmetry": "A″", "area_percent_of_strongest": "<1", "kinetic_energy_and_motion": "B 68%, O 32%; stretches B–O"}, {"frequency_cm-1": 1388, "symmetry": "A′", "area_percent_of_strongest": 26, "kinetic_energy_and_motion": "B 71%, O 29%; stretches B–O"}], "optical_modes_by_where_symmetry_allows_them": {"Raman and infrared": "10A′ + 11A″"}, "mean_electronic_permittivity": 3.3}, "ground_state": {"method": "r²SCAN", "program": "dft", "energy_above_hull_meV_per_atom": 63, "magnetic_order": "none"}, "notes_on_the_results": {"notes": ["In the vibration at 52 cm⁻¹, with the largest move of an atom taken as 0.1 Å, the first-order changes of length include +0.01 to +0.02 Å for Ag–Ag (2.81 to 3.32 Å long).", "With a least direct gap of only 1.75 eV in r²SCAN, the Raman strengths are rough, and in our test a gap of 1.2 eV gave ZnO the wrong strongest line. They grow fast as a gap narrows, so any error in the gap shows in them, and a laser of 2.33 eV that is near the real gap, or above it, gives other strengths, by resonance.", "Polar modes are given at their transverse frequencies, with only the Raman area that is scattered within about 15 cm⁻¹ of those. Their longitudinal and oblique waves scatter at other frequencies, up to 1489 cm⁻¹, and are left out of the lines, the total and the shares.", "The remaining notes are on the crystal's structure and ground state.", "Another structure of this formula, one from the Materials Project in space group Pbcn, lies 63 meV per atom below the crystal."]}, "run_times": {"this_property": ["r²SCAN DFPT Γ-point phonons, permittivity and Born charges with their ground state (8 atoms, 135 k-points, further k-points of its own for the field's response): 34 s on 16 vCPUs (AMD EPYC).", "r²SCAN DFPT Raman tensors and χ⁽²⁾ with their ground state (8 atoms, 180 k-points, 7×7×7 k-mesh for the density and further k-points of its own for the field's response): 2.1 min on 16 vCPUs (AMD EPYC).", "Together these used 43 vCPU-minutes."]}}